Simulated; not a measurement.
{"formula": "HfTi2Pt4Sb4", "space_group": "I-42m", "property": "surface energy and band edges", "of": {"face": "(1 1 0)", "terminations": ["HfPt2Sb2, with Pt at 2.09 Å beneath it as cut", "Pt, with Ti2Sb2 at 0.12 Å beneath it as cut"]}, "method": {"name": "r²SCAN on a slab, with HSE06 for the band edges that are marked so", "program": "dft", "known_error": "In our tests on ten faces, ionisation energies were on average 0.4 eV off in HSE06 and 0.8 in r²SCAN, and up to 1.1 and 1.7 too low (MgO), and seven faces' affinities 0.3 and 0.4 eV off on average, and up to 0.9 and 1.2; the surface energy is untested."}, "notes": ["The band edges given are the crystal's own.", "The surface stress is rough: in our test on one face of a metal, it went from 0.8 to 1.9 N/m with the mesh and the thickness.", "The slab's two sides differ, so its energy and stress are their means, and any pair of numbers is in the order of the terminations.", "The slab is bare and stoichiometric. A learned potential (PET-OMat) chose its cut and starting positions, from which r²SCAN relaxed it, with its middle held. A reconstruction may have been missed.", "The remaining notes are on the crystal's structure and ground state.", "With spin–orbit coupling a gap in r²SCAN is usually too narrow, so it needn't be nearer the real one than the gap without."], "caution": "Some of these results are doubtful; see the notes after them.", "values": {"mean_surface_energy_J_per_m2": 1.47, "ionisation_energy_eV": [4.82, 4.77], "electron_affinity_eV": [3.79, 3.75], "ionisation_energy_hse06_eV": [5.04, 4.84], "electron_affinity_hse06_eV": [3.5, 3.3], "work_function_eV": [4.33, 4.29], "mean_tensile_surface_stress_averaged_over_directions_N_per_m": 1.7, "outer_atoms_move_out_from_slab_middle_A": [{"Sb": 0.22, "Hf": -0.13, "Pt": -0.2}, {"Pt": -0.32}]}, "structure": {"cell": {"a": 6.268, "c": 12.271}, "sites": [["Hf", "2a", 0, 0, 0], ["Ti", "4d", 0, 0.5, 0.25], ["Pt", "8i", 0.2362, 0.2362, 0.1336], ["Sb", "4c", 0, 0.5, 0], ["Sb", "4e", 0, 0, 0.2663]], "relaxed_in": "r²SCAN", "starting_structure": "a calculated one from the Open Quantum Materials Database", "slab": {"atoms": 55, "thickness_A": 22.2, "surface_cell": {"a": 7.57, "b": 7.57, "gamma": 108.3}}}, "ground_state": {"method": "r²SCAN", "program": "dft", "energy_above_hull_meV_per_atom": 8, "magnetic_order": "none"}, "notes_on_the_results": {"notes": ["The slab has no gap, because its faces have states of their own or charge passes between them. Moments or a larger reconstruction could open a gap and lower the energy.", "HSE06 was run on a mesh that is coarse for a slab with no gap, so its band edges are less sure.", "The cut breaks 7.4 Pt–Sb (2.64 to 2.76 Å), 7.4 Ti–Sb (3.14 Å), 3.7 Hf–Sb (3.13 Å), 3.7 Ti–Pt (2.64 Å) and 1.8 Hf–Pt (2.66 Å) bonds per nm², for the two new faces together.", "The values leave out spin–orbit coupling, which takes the crystal's gap from 1.03 to 0.90 eV, and can move both band edges.", "The remaining notes are on the crystal's structure and ground state.", "Without spin–orbit coupling, a narrow gap in r²SCAN of a compound of Sb, Te, Hg or Tl can be too wide as well as too narrow."]}, "run_times": {"this_property": ["The learned potential PET-OMat, first guess at the structure, which DFT may not use (11 atoms): 13 s on 4 vCPUs (AMD EPYC).", "The learned potential PET-OMat, screening and relaxations of candidate slabs, 4 runs (at most 128 atoms): from 38 s (1 face) to 3.4 min (12 faces) on 16 vCPUs, summing to 7.1 min.", "r²SCAN single point, 29 runs: from 16 s (44 atoms, 8 k-points, cell with vacuum) to 6.7 min (66 atoms, 45 k-points, cell with vacuum) on 16 vCPUs, summing to 48 min.", "r²SCAN single point, 8 runs: from 20 s (11 atoms, 4×4×4 k-mesh) to 6.8 min (33 atoms, 16 k-points, cell with vacuum) on 4 vCPUs (Intel Xeon), summing to 15 min.", "r²SCAN relaxation in a fixed cell, 16 runs (cell with vacuum): from 21 s (33 atoms, 9 k-points, 6 steps) to 5.2 min (66 atoms, 18 k-points, 5 steps) on 16 vCPUs, summing to 27 min.", "HSE06 single point with band energies (11 atoms, 75 k-points, bands at 3 k-points): 61 s on 16 vCPUs (Intel Xeon).", "r²SCAN single point with band energies, 2 runs (11 atoms, bands at 1 k-point): 16 s (32 k-points) and 23 s (75 k-points) on 4 vCPUs (Intel Xeon).", "r²SCAN single point with band energies, 3 runs (66 atoms, cell with vacuum): from 5.0 min (12 k-points, bands at 17 k-points) to 9.7 min (45 k-points, bands at 17 k-points) on 16 vCPUs (Intel Xeon), summing to 22 min.", "HSE06 single point, 6 runs (cell with vacuum): from 63 s (22 atoms, 12 k-points) to 8.2 min (44 atoms, 6 k-points) on 16 vCPUs, summing to 21 min.", "Together these used 34 vCPU-hours.", "These runs were for 7 cuts of its faces together."]}}